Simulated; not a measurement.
{"formula": "NiMn0.25Rh0.75F6", "space_group": "R-3", "property": "random alloy", "of": {"alloy": "NiMn1-xRhxF6", "x": 0.75}, "method": {"name": "r²SCAN+U (U = 2.4 eV on Ni and 1.7 eV on Mn) on a special quasirandom cell of 128 atoms, at 0 K and without the entropy of mixing; the gap is HSE06's without spin–orbit coupling, from that cell's highest filled level to its lowest empty one", "program": "The DFT code, and icet 4.0 for the arrangement", "known_error": "In our tests on 44 magnetic insulators of 3d metals, HSE06 missed the measured gap, mostly an edge of absorption, by 0.7 eV on average, and was usually too wide."}, "notes": ["The gap is that of one small arrangement, whose outermost levels may lie on a few atoms, so it can differ in a larger cell.", "In our tests two codes' mixing energies differed by up to 1.3 meV per atom, which here would be 0.06 eV in the interaction parameter.", "HSE06 can hold up the moments of an open d shell, and open a false gap in a compound that is really a metal, or make a real gap far too wide.", "r²SCAN+U can choose the wrong magnetic order for an end member, or give one to a crystal that really has none.", "Spin–orbit coupling is left out, though it is strong on Rh, and can change or remove the moments, and with them the order and any gap.", "The cell holds only 4 Mn atoms, so it is a rough stand-in for a random alloy.", "The distances are means over each shared site's 6 nearest atoms.", "The formation energy is relative to Ni's fitted energy, fcc Rh, Mn's fitted energy and F₂'s fitted energy."], "caution": "Some of these results are doubtful; see the notes after them.", "structure": {"cell": {"a": 4.924, "c": 13.462}, "sites": [["Ni", "3a", 0, 0, 0], [{"Mn": 0.25, "Rh": 0.75}, "3b", 0, 0, 0.5], ["F", "18f", 0.0121, 0.3637, 0.2487]], "relaxed_in": "r²SCAN+U", "starting_structure": "one between the relaxed NiMnF6 and NiRhF6, both begun in the structure of NiMnF6, which is a calculated one from the Materials Cloud three-dimensional crystals database, as copied in the data set Massive Atomic Diversity"}, "values": {"band_gap_eV": 2.12, "mixing_energy_meV_per_atom": 0.6, "interaction_parameter_eV_per_shared_site": 0.026, "formation_energy_eV_per_atom": -2.078, "net_spin_moment_μB_per_atom": 0.44, "mean_sizes_of_spin_moments_in_atomic_spheres_μB": {"Ni": 1.75, "Rh": 0.59, "Mn": 2.57, "F": 0.06}, "density_g_per_cm3": 4.65, "volume_Å3_per_atom": 11.78, "volume_above_vegards_law_percent": 0.0, "mean_nearest_neighbour_distances_Å": {"Mn–F": 1.82, "Rh–F": 1.92}}, "ground_state": {"method": "r²SCAN+U", "program": "dft", "energy_above_hull_meV_per_atom": 1}, "notes_on_the_results": {"notes": ["Those differ slightly, which adds to the error of any difference between the runs, and can by itself fail a check.", "The cell's spins were started in the ferromagnetic order that was found for NiRhF6, but any on Mn as they lie in NiMnF6, with its ions' orbitals filled as in the end members. No other start was tried, so a lower state may exist, and a real alloy's spins may be disordered. The mixing energy is taken from each end member's own lowest state, which for NiMnF6 is ferromagnetic.", "The structure is the supercell's average, in NiMnF6's symmetry, and the atoms lie up to 0.11 Å from its sites. A learned potential took the relaxation's first steps, and DFT finished it."]}, "run_times": {"this_property": ["r²SCAN+U single point, 8 runs: from 3 s (8 atoms, 100 k-points, light settings) to 14 s (8 atoms, 8×8×8 k-mesh, spin-polarised) on 4 vCPUs, summing to 54 s.", "r²SCAN+U single point, 9 runs (spin-polarised): from 7 s (16 atoms, 64 k-points, light settings) to 38 s (32 atoms, 128 k-points) on 16 vCPUs (AMD EPYC), summing to 2.6 min.", "r²SCAN+U relaxation (8 atoms, 98 k-points, spin-polarised, 7 steps): 12 s on 4 vCPUs (AMD EPYC).", "r²SCAN+U relaxation, 3 runs (spin-polarised): from 14 s (16 atoms, 60 k-points, 5 steps) to 17 s (16 atoms, 60 k-points, 6 steps) on 16 vCPUs (AMD EPYC), summing to 47 s.", "r²SCAN+U single point with band energies, 2 runs (8 atoms, 8×8×8 k-mesh, spin-polarised): 7 s (bands at 146 k-points) and 8 s (bands at 38 k-points) on 16 vCPUs (AMD EPYC).", "r²SCAN+U single point with band energies (8 atoms, 8×8×8 k-mesh, bands at 15 k-points, spin-polarised): 19 s on 4 vCPUs (AMD EPYC).", "The learned potential PET-OMat, first guess at the structure, which DFT may not use (8 atoms): 9 s on 4 vCPUs (Intel Xeon).", "r²SCAN+U single point, 11 runs: from 6 s (8 atoms, 6×6×6 k-mesh, light settings) to 17 s (8 atoms, 432 k-points, spin-polarised) on 4 vCPUs (AMD EPYC), summing to 1.9 min.", "r²SCAN+U single point, 7 runs (spin-polarised): from 10 s (16 atoms, 108 k-points, light settings) to 8.4 min (128 atoms, 3×3×3 k-mesh) on 16 vCPUs (AMD EPYC), summing to 10 min.", "r²SCAN+U search for the lowest filling of the orbitals, 2 runs (8 atoms, 3×3×3 k-mesh, spin-polarised, light settings): 6 to 15 s each on 4 vCPUs (AMD EPYC).", "r²SCAN+U relaxation, 4 runs (spin-polarised): from 11 s (8 atoms, 6×6×6 k-mesh, 7 steps) to 9.6 min (128 atoms, 18 k-points, 5 steps) on 16 vCPUs (AMD EPYC), summing to 11 min.", "r²SCAN+U single point (32 atoms, 64 k-points, spin-polarised, light settings): 39 s on 16 vCPUs (AMD EPYC).", "r²SCAN+U single point with band energies, 6 runs (spin-polarised): from 8 s (8 atoms, 8×8×8 k-mesh, bands at 38 k-points) to 17 min (128 atoms, 3×3×3 k-mesh, bands at 41 k-points) on 16 vCPUs (AMD EPYC), summing to 60 min.", "The learned potential PET-OMat, relaxations of the shaken end members, with the choice of their supercell (128 atoms): 57 s on 4 vCPUs (AMD EPYC).", "icet and the learned potential PET-OMat, search for a special quasirandom structure, and its relaxation to start DFT from (128 atoms): 40 s on 4 vCPUs (AMD EPYC).", "HSE06 single point (128 atoms, 8 k-points, spin-polarised): 11 min on 32 vCPUs (AMD EPYC).", "Together these used 29 vCPU-hours.", "Its runs, timed or not, include those on its pure end members."]}}